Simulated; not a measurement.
{"material": "amorphous SiO₂/largely crystalline HfO₂ with an oxide layer of 75% Zr and 25% Sn", "family": "dipole layers between amorphous silica and largely crystalline hafnia", "design": {"dopant": "Zr", "codopant": "Sn", "share": 25}, "added_cations_1e14_per_cm2": {"Sn": 1.81, "Zr": 5.44}, "method": "Learned potentials made this structure. NEP89 quenched the two films, and PET-MAD relaxed them, and then, with every mass set to 25 u, melted the middle of the stack at 5000 K, held it at 3200 K for 4.5 ps, cooled it to 1400 K in 9 ps and then to 100 K, and relaxed it. r²SCAN at 500 eV (PAW, Γ point, dipole correction) then relaxed it for up to 12 steps, towards 0.12 eV/Å. Atoms tagged 0 stayed where the potentials put them, and those tagged 2 moved as one body. The undoped stacks' and crystalline oxides' values were calculated beforehand in the DFT code, with the same PAW files. A threshold shift is the vacuum step of a blank, which is the same stack with a layer of HfO₂, less this stack's.", "check_against_measurements": "This method missed its check: for six elements, differences between mean shifts were 0.32 V off, where 0.25 was allowed and predicting no change gives 0.44. That supports a large change's direction, and not its size. The other quantities are unchecked. No measured shift was compared for Sn. No measured shift was compared for Zr.", "limits": "There is no silicon channel, gate metal or fixed charge, and the layer was put at the interface by hand. The potentials have no explicit long-range electrostatics. PET-MAD's energies favour large dipoles more than r²SCAN's do, so it probably exaggerates differences between layers. The slab's free faces can set its gap. The melt's height is fixed by an assumed volume for each oxide, which the added thickness mostly repeats.", "note": "This is one small glass. Its step scatters from glass to glass by 0.6 to 1.2 V, depending on the layer, so only the mean of many is a prediction. A state's shares are as the DFT code divides it among the atoms, and another division would give other shares.", "zero_of_the_shifts": "The blank only adds HfO₂ to HfO₂, which should shift nothing, yet its vacuum step lies 0.26 ± 0.05 V from that of the stack with no layer, for an unknown cause. So the zero of these shifts is unsure by about that much, and those from the blank were mostly more negative than the measured ones. This layer's mean shift is negative from the blank and positive from the stack with no layer, so the calculation doesn't show which way it moves a threshold.", "threshold_shift_of_all_cells_V": {"mean": -0.15, "standard_error": 0.069, "cells": 124, "mean_from_the_stack_with_no_layer": 0.107}, "r2SCAN": {"vacuum_step_hafnia_less_silica_eV": -1.587, "slab_gap_eV": 3.548, "highest_filled_state_shares": {"O": 0.95, "Si": 0.01, "Hf": 0.0, "Zr": 0.03, "Sn": 0.0}, "lowest_empty_state_shares": {"O": 0.54, "Si": 0.02, "Hf": 0.01, "Zr": 0.07, "Sn": 0.35}, "threshold_shift_V": 0.561, "largest_force_left_eV_per_angstrom": 0.265, "dopants": {"Sn": {"effective_coordination_number": 5.15, "oxygen_bond_angstrom": 2.034, "share_of_its_oxygens_on_Si": 0.27, "share_of_its_oxygens_on_Hf": 0.64}, "Zr": {"effective_coordination_number": 5.06, "oxygen_bond_angstrom": 2.069, "share_of_its_oxygens_on_Si": 0.46, "share_of_its_oxygens_on_Hf": 0.46}}, "Si_O_Si_bridges": 39, "oxygens_on_one_Si": 18, "O_O_bonds": 0}, "structure_from_the_learned_potentials": {"cell_angstrom": [10.5, 10.5, 29.0], "elements": "O Si O Si O O O O O O Si O Si O O O O Si O Si O O O Si O O Si O O O O Si Si Si O O Si O Si O O O O O O O Si Si Si O Si O Si Si O Si O O O O Si O Si Si O O O O O O Si O O Hf O O O O O O O Hf O O Hf O O Hf Hf Hf Hf O O O O O Hf O O O O O Hf O Hf Hf Hf O Hf O Hf Hf O O O Hf O Hf Hf O O O O Hf O O O O O O Hf O O Hf O O Hf O O Hf Hf O O O O O O O O O O Zr Zr Zr O Sn Zr O O O O Zr Sn O Zr O O O", "tags": "100011000101101101011011100110011111000111001110001001111000010000000100112112122211122211122211212112212121122112112112212212222112221121122211111111111111111111111111", "positions_angstrom": [[9.366, 4.442, 14.582], [8.499, 0.38, 6.352], [6.005, 5.307, 7.944], [9.253, 5.872, 6.887], [6.388, 1.675, 12.15], [6.416, 3.578, 10.239], [2.183, 1.842, 8.133], [8.112, 10.235, 7.795], [0.698, 2.908, 6.213], [3.543, 0.558, 14.267], [9.8, 2.844, 7.06], [7.586, 7.066, 10.63], [1.016, 1.852, 9.284], [5.594, 0.103, 7.326], [2.836, 4.793, 11.588], [0.826, 0.635, 10.312], [1.512, 9.627, 7.802], [2.762, 9.896, 13.502], [10.091, 1.973, 8.396], [8.282, 7.871, 9.362], [4.108, 4.234, 9.266], [7.318, 10.379, 5.34], [6.513, 0.798, 9.78], [3.12, 3.68, 10.447], [6.458, 8.668, 18.406], [7.854, 5.862, 6.055], [1.434, 7.113, 6.038], [6.796, 9.521, 11.717], [2.943, 8.502, 9.711], [1.994, 0.681, 5.772], [9.397, 4.352, 7.426], [5.854, 6.701, 16.565], [9.624, 3.259, 15.648], [2.209, 5.894, 12.581], [9.264, 9.411, 13.41], [3.506, 9.63, 12.066], [5.011, 2.874, 6.137], [5.503, 6.865, 5.837], [4.252, 7.87, 5.845], [6.879, 8.751, 8.993], [2.445, 7.323, 11.882], [1.615, 3.149, 10.1], [9.069, 6.907, 8.151], [4.816, 9.271, 5.129], [9.467, 8.74, 10.1], [2.826, 8.568, 14.484], [5.601, 2.971, 11.592], [2.5, 8.381, 8.193], [2.096, 2.129, 6.528], [8.59, 2.023, 6.33], [3.543, 8.271, 11.198], [5.71, 4.23, 5.556], [5.738, 3.947, 8.821], [6.567, 7.881, 11.639], [5.479, 3.996, 12.821], [7.127, 0.537, 11.292], [0.645, 5.769, 12.867], [1.685, 7.072, 7.657], [0.053, 6.23, 5.919], [9.991, 10.393, 6.046], [1.025, 9.971, 6.272], [4.081, 2.552, 11.148], [6.66, 10.376, 8.508], [6.28, 5.552, 6.343], [3.852, 8.416, 7.312], [5.303, 1.534, 5.255], [3.381, 3.003, 6.103], [5.571, 2.79, 7.682], [1.128, 8.597, 5.443], [9.647, 1.791, 14.917], [5.718, 0.02, 5.703], [2.946, 6.941, 5.352], [3.018, 2.812, 17.961], [8.381, 9.409, 18.361], [6.41, 9.218, 22.051], [6.164, 5.892, 18.004], [2.75, 0.114, 18.279], [6.407, 3.972, 22.052], [4.61, 2.663, 20.002], [8.16, 3.645, 23.863], [8.16, 8.897, 23.864], [4.658, 5.086, 22.346], [8.239, 7.896, 19.897], [1.17, 0.123, 20.278], [9.93, 1.477, 19.813], [9.908, 9.22, 22.048], [1.166, 1.203, 23.811], [8.158, 10.334, 22.338], [1.076, 4.052, 18.303], [2.926, 1.5, 19.738], [8.213, 4.015, 18.548], [9.912, 1.245, 21.857], [4.66, 1.203, 23.81], [2.906, 3.973, 22.053], [5.192, 2.766, 15.734], [5.022, 7.634, 11.167], [4.66, 10.333, 22.339], [2.63, 8.114, 17.875], [1.157, 3.643, 23.871], [9.852, 5.368, 18.229], [3.077, 5.817, 13.978], [6.409, 6.496, 21.861], [2.908, 7.749, 23.443], [8.004, 5.392, 20.124], [2.908, 2.496, 23.438], [4.56, 4.108, 18.566], [9.909, 2.499, 23.439], [6.324, 3.139, 18.282], [10.17, 10.0, 11.482], [1.154, 8.896, 23.865], [1.159, 5.084, 22.345], [9.939, 6.732, 19.7], [7.281, 0.702, 17.98], [2.911, 1.25, 21.851], [1.031, 6.641, 15.805], [2.823, 6.71, 19.686], [4.654, 3.643, 23.867], [6.414, 7.012, 19.764], [4.48, 9.333, 18.209], [9.912, 3.968, 22.052], [8.152, 1.206, 23.808], [1.206, 7.885, 20.051], [1.165, 6.456, 23.815], [1.158, 10.336, 22.338], [10.04, 8.151, 18.197], [2.913, 6.499, 21.858], [2.907, 9.224, 22.056], [9.908, 6.495, 21.861], [8.161, 6.455, 23.816], [8.091, 2.647, 20.103], [6.446, 1.514, 19.712], [6.407, 1.246, 21.852], [4.66, 8.893, 23.864], [6.41, 7.747, 23.443], [6.782, 0.053, 14.872], [8.198, 0.068, 20.201], [9.909, 7.752, 23.44], [4.632, 5.345, 20.172], [4.508, 7.875, 19.778], [6.407, 2.498, 23.436], [8.161, 5.085, 22.343], [4.659, 6.453, 23.82], [2.868, 5.382, 18.118], [4.782, 0.101, 20.021], [4.819, 5.632, 15.839], [0.52, 3.563, 16.427], [9.846, 2.924, 18.485], [8.197, 3.174, 16.516], [1.156, 10.192, 13.172], [10.088, 0.194, 18.279], [7.181, 7.227, 15.876], [2.92, 7.092, 15.734], [6.633, 1.483, 16.221], [3.163, 1.432, 16.022], [6.842, 7.492, 13.172], [10.072, 6.26, 14.468], [4.358, 4.119, 14.465], [8.94, 9.462, 16.116], [1.154, 5.336, 20.153], [1.48, 0.224, 16.018], [8.716, 0.775, 11.354], [7.635, 8.802, 14.548], [1.134, 9.366, 18.57], [1.271, 2.638, 19.86], [10.334, 10.471, 14.986], [4.756, 7.922, 16.652], [4.873, 0.473, 16.953], [2.801, 3.072, 14.897]]}, "structure_after_r2SCAN": {"cell_angstrom": [10.5, 10.5, 29.0], "elements": "O Si O Si O O O O O O Si O Si O O O O Si O Si O O O Si O O Si O O O O Si Si Si O O Si O Si O O O O O O O Si Si Si O Si O Si Si O Si O O O O Si O Si Si O O O O O O Si O O Hf O O O O O O O Hf O O Hf O O Hf Hf Hf Hf O O O O O Hf O O O O O Hf O Hf Hf Hf O Hf O Hf Hf O O O Hf O Hf Hf O O O O Hf O O O O O O Hf O O Hf O O Hf O O Hf Hf O O O O O O O O O O Zr Zr Zr O Sn Zr O O O O Zr Sn O Zr O O O", "tags": "100011000101101101011011100110011111000111001110001001111000010000000100112112122211122211122211212112212121122112112112212212222112221121122211111111111111111111111111", "positions_angstrom": [[9.063, 4.376, 14.09], [8.499, 0.38, 6.352], [6.005, 5.307, 7.944], [9.253, 5.872, 6.887], [6.454, 1.625, 12.147], [6.459, 3.536, 10.205], [2.183, 1.842, 8.133], [8.112, 10.235, 7.795], [0.698, 2.908, 6.213], [3.462, 0.534, 14.104], [9.8, 2.844, 7.06], [7.611, 7.015, 10.556], [1.017, 1.848, 9.271], [5.594, 0.103, 7.326], [2.956, 4.582, 11.725], [0.852, 0.613, 10.275], [1.512, 9.627, 7.802], [2.761, 9.794, 13.391], [10.091, 1.973, 8.396], [8.289, 7.854, 9.31], [4.125, 4.233, 9.308], [7.318, 10.379, 5.34], [6.487, 0.749, 9.809], [3.172, 3.566, 10.449], [6.454, 8.71, 18.077], [7.854, 5.862, 6.055], [1.434, 7.113, 6.038], [6.832, 9.446, 11.753], [2.861, 8.524, 9.714], [1.994, 0.681, 5.772], [9.397, 4.352, 7.426], [5.911, 6.672, 16.198], [9.4, 3.204, 15.189], [2.192, 5.783, 12.467], [9.252, 9.253, 13.255], [3.564, 9.524, 12.002], [5.011, 2.874, 6.137], [5.503, 6.865, 5.837], [4.252, 7.87, 5.845], [6.886, 8.752, 9.0], [2.527, 7.166, 11.768], [1.641, 3.124, 10.121], [9.069, 6.907, 8.151], [4.816, 9.271, 5.129], [9.49, 8.704, 10.027], [2.916, 8.482, 14.352], [5.665, 2.892, 11.53], [2.5, 8.381, 8.193], [2.096, 2.129, 6.528], [8.59, 2.023, 6.33], [3.567, 8.195, 11.108], [5.71, 4.23, 5.556], [5.738, 3.947, 8.821], [6.536, 7.799, 11.504], [5.501, 3.917, 12.752], [7.158, 0.47, 11.284], [0.602, 5.653, 12.626], [1.685, 7.072, 7.657], [0.053, 6.23, 5.919], [9.991, 10.393, 6.046], [1.025, 9.971, 6.272], [4.158, 2.417, 11.07], [6.66, 10.376, 8.508], [6.28, 5.552, 6.343], [3.852, 8.416, 7.312], [5.303, 1.534, 5.255], [3.381, 3.003, 6.103], [5.571, 2.79, 7.682], [1.128, 8.597, 5.443], [9.697, 1.725, 14.62], [5.718, 0.02, 5.703], [2.946, 6.941, 5.352], [2.858, 2.927, 17.61], [8.346, 9.468, 17.996], [6.399, 9.249, 21.631], [6.233, 5.884, 17.635], [2.782, 0.231, 17.918], [6.397, 4.002, 21.632], [4.568, 2.7, 19.536], [8.15, 3.676, 23.443], [8.149, 8.928, 23.444], [4.647, 5.116, 21.926], [8.249, 7.944, 19.522], [1.139, 0.176, 19.832], [9.899, 1.549, 19.391], [9.898, 9.25, 21.628], [1.156, 1.234, 23.391], [8.148, 10.365, 21.918], [1.04, 4.135, 18.005], [2.866, 1.595, 19.383], [8.199, 4.074, 18.157], [9.901, 1.276, 21.437], [4.65, 1.234, 23.39], [2.895, 4.003, 21.633], [4.996, 2.826, 15.617], [5.034, 7.589, 10.926], [4.65, 10.364, 21.919], [2.671, 8.223, 17.518], [1.146, 3.674, 23.451], [9.829, 5.445, 17.854], [2.808, 5.705, 13.995], [6.398, 6.526, 21.441], [2.898, 7.78, 23.022], [7.986, 5.43, 19.722], [2.898, 2.527, 23.018], [4.546, 4.141, 18.095], [9.899, 2.53, 23.019], [6.324, 3.208, 17.938], [10.201, 9.936, 11.373], [1.144, 8.927, 23.445], [1.148, 5.115, 21.925], [9.948, 6.838, 19.303], [7.216, 0.754, 17.615], [2.901, 1.28, 21.431], [0.884, 6.908, 15.582], [2.832, 6.78, 19.288], [4.644, 3.674, 23.446], [6.438, 7.035, 19.387], [4.514, 9.377, 17.907], [9.901, 3.999, 21.632], [8.141, 1.237, 23.388], [1.217, 7.946, 19.607], [1.154, 6.487, 23.395], [1.147, 10.366, 21.918], [10.039, 8.252, 17.809], [2.903, 6.53, 21.438], [2.897, 9.254, 21.636], [9.898, 6.526, 21.441], [8.15, 6.486, 23.396], [8.132, 2.712, 19.664], [6.426, 1.584, 19.338], [6.396, 1.277, 21.432], [4.65, 8.924, 23.444], [6.399, 7.778, 23.023], [6.678, 0.083, 14.545], [8.186, 0.141, 19.798], [9.899, 7.782, 23.02], [4.575, 5.351, 19.707], [4.516, 7.897, 19.43], [6.396, 2.529, 23.016], [8.15, 5.116, 21.923], [4.648, 6.483, 23.4], [2.848, 5.538, 17.581], [4.79, 0.144, 19.642], [4.814, 5.62, 15.531], [0.291, 3.941, 15.831], [9.88, 2.964, 17.942], [8.064, 3.124, 16.116], [1.154, 10.034, 13.052], [10.028, 0.29, 17.85], [7.256, 7.2, 15.554], [2.951, 7.069, 15.681], [6.516, 1.499, 15.883], [3.08, 1.38, 15.84], [6.662, 7.352, 13.029], [10.587, 5.526, 14.513], [4.187, 4.06, 14.232], [8.752, 9.502, 15.84], [1.183, 5.37, 19.698], [1.399, -0.005, 15.894], [8.742, 0.705, 11.304], [7.499, 8.808, 14.212], [1.122, 9.492, 18.07], [1.194, 2.726, 19.531], [10.26, 10.34, 14.802], [4.825, 7.897, 16.366], [4.845, 0.467, 16.617], [2.627, 2.988, 14.699]]}, "run_times": ["melt and quench of 2 cells with the learned potential PET-MAD, 64 runs (168 atoms): 4,384 to 7,392 s each on 4 vCPUs (AMD EPYC).", "r²SCAN relaxation, 128 runs (168 atoms): 112 to 1,447 s each on 16 vCPUs (AMD EPYC, Intel Xeon).", "HSE06 single point, 4 runs (168 atoms): 461 to 690 s each on 16 vCPUs (AMD EPYC, Intel Xeon)."]}